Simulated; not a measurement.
{"formula": "CoC8O4F4·4H2O", "space_group": "P-1", "property": "Bader charges", "method": {"name": "r²SCAN+U+rVV10 (U = 2.3 eV on Co), with Bader's analysis of the density", "program": "our DFT code", "known_error": "In our tests on over 100 crystals, our DFT code's and VASP's mean charges of an element differed by 0.01 e in the median, and by about 0.3 e at most, in perchlorates, where our DFT code's match a calculation with all the electrons."}, "notes": ["Sites are numbered by element in the order of the structure's list, and are given only where an element's atoms differ by 0.05 e or more.", "A Bader charge is not an oxidation state: in a salt it's usually smaller, and in an alloy it also counts how the atoms share the space.", "Our own script averages the atoms' charges, and gives any maximum of the density on a bond between two like atoms of a non-metal or metalloid to those atoms.", "The remaining notes are on the crystal's structure and ground state.", "In our tests on oxides, the gap in r²SCAN with a U missed measured ones by 0.5 eV on average, and was about as often too wide as too narrow.", "r²SCAN+U+rVV10 can choose the wrong magnetic order, or give one to a crystal that really has none."], "caution": "The crystal's structure or ground state is in some doubt; see the notes after the results.", "values": {"mean_charges_e": {"Co": 1.48, "H": 0.63, "C": 0.77, "O": -1.25, "F": -0.68}, "charges_of_unlike_sites_e": {"C1": 1.79, "C2": 0.07, "C3": 0.63, "C4": 0.58}, "mean_basin_volumes_Å3": {"Co": 9.3, "H": 1.7, "C": 7.6, "O": 15.6, "F": 13.7}}, "structure": {"cell": {"a": 5.054, "b": 6.43, "c": 9.004, "alpha": 73.03, "beta": 91.15, "gamma": 74.65}, "sites": [["Co", "1a", 0, 0, 0], ["H", "2i", 0.1611, 0.174, 0.2119], ["H", "2i", 0.188, 0.5882, 0.0853], ["H", "2i", 0.3152, 0.6545, 0.9283], ["H", "2i", 0.4255, -0.0003, 0.1793], ["C", "2i", 0.1845, 0.3652, 0.7625], ["C", "2i", 0.3428, 0.4364, 0.6259], ["C", "2i", 0.3824, 0.3262, 0.5127], ["C", "2i", 0.4614, 0.6128, 0.6085], ["O", "2i", 0.0221, 0.5192, 0.8025], ["O", "2i", 0.2273, 0.1549, 0.8262], ["O", "2i", 0.2244, 0.0395, 0.1792], ["O", "2i", 0.2936, 0.6901, 0.0254], ["F", "2i", 0.264, 0.163, 0.5161], ["F", "2i", 0.4339, 0.7263, 0.7134]], "relaxed_in": "r²SCAN+U+rVV10 (U = 2.3 eV on Co)", "starting_structure": "a measured one from the Crystallography Open Database"}, "ground_state": {"method": "r²SCAN+U+rVV10", "program": "our DFT code", "energy_above_hull_meV_per_atom": 202, "magnetic_order": "ferromagnetic", "kind_of_order_is_decided_in_this_method": false}, "notes_on_the_results": {"notes": ["The remaining notes are on the crystal's structure and ground state.", "Its volume ends 7% smaller than in the measured structure from which it began. The calculation leaves out thermal and zero-point expansion.", "The magnetic order is undecided, since the lowest states are too close to rank with confidence."]}, "run_times": {"this_property": ["Our DFT code, r²SCAN+U+rVV10 single point with Bader charges (29 atoms, 160 k-points, spin-polarised): 2.5 min on 16 vCPUs (AMD EPYC)."]}}